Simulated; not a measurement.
{"formula": "AgCdInSe3", "space_group": "Cm", "property": "point defect", "of": {"defect": "Cd vacancy"}, "method": {"name": "r²SCAN+rVV10 supercell at one k-point, searched from several starting structures in PBEsol, corrected for its size, and set against HSE06's band edges", "program": "VASP 6.6.1, with our DFT code for the band edges and the permittivity, and pydefect 0.10.1 for the correction", "known_error": "This sort of defect wasn't checked systematically, but donors' levels deeper than 0.1 eV were 0.4 eV from measured ones on average, and anion vacancies' 0.6 eV; formation energies were 0.5 eV off for Schottky and Frenkel pairs, nearly all in halides, and a like calculation of neutral oxygen vacancies was 0.8 eV off."}, "notes": ["The remaining notes are on the crystal's structure and ground state.", "r²SCAN+rVV10 puts Cu's and Ag's filled d levels too high, so such a compound's gap is typically 0.6 to 1.1 eV too narrow, and can close."], "caution": "Some of these results are doubtful; see the notes after them.", "structure": {"cell": {"a": 14.222, "b": 4.262, "c": 6.125, "beta": 115.62}, "sites": [["Ag", "2a", 0, 0, 0], ["Cd", "2a", 0.3344, 0, 0.3319], ["In", "2a", 0.6626, 0, 0.6458], ["Se", "2a", 0.1652, 0, 0.9042], ["Se", "2a", 0.4988, 0, 0.2459], ["Se", "2a", 0.831, 0, 0.5826]], "relaxed_in": "r²SCAN+rVV10", "starting_structure": "a calculated one, made by putting other elements into a structure from the Materials Project or the Crystallography Open Database and relaxing it with the learned potential PET-OMat"}, "values": {"host_band_gap_eV": 0.74, "stable_charges": [0, -1, -2], "further_charges_may_be_stable": true, "transition_levels": [{"charges": "0/-1", "above_valence_band_eV": null, "below_conduction_band_eV": null}, {"charges": "-1/-2", "above_valence_band_eV": 0.46, "below_conduction_band_eV": 0.28}], "formation_energy_with_fermi_level_at_valence_band_top_eV": {"0": null, "-1": 1.56, "-2": 2.02}, "formation_energy_with_fermi_level_in_mid_gap_eV": 1.19, "growth_for_these_energies": {"favours_the_defect": "most", "chemical_potentials_from_elements_at_0_K_eV": {"Cd": -1.43}, "in_equilibrium_with": ["the phases into which the crystal would decompose, in its place", "solid CdSe from the Materials Project", "solid AgInSe₂ from the Materials Project", "solid AgSe₂ (structure by analogy)", "solid CdIn₂Se₄ from the Materials Project"]}, "opposite_growth": {"chemical_potentials_from_elements_at_0_K_eV": {"Cd": -1.01}, "in_equilibrium_with": ["the phases into which the crystal would decompose, in its place", "elemental Ag", "solid AgInSe₂ from the Materials Project", "solid CdIn₂Se₄ from the Materials Project"], "adds_to_formation_energy_eV": 0.42}, "unpaired_electrons": {"-1": 1, "-2": 0}}, "ground_state": {"method": "r²SCAN+rVV10", "program": "our DFT code", "energy_above_hull_meV_per_atom": 14, "magnetic_order": "none"}, "notes_on_the_results": {"notes": ["Charges from +2 to −2 were calculated, in a supercell of 48 atoms whose images lie 10.5 Å apart. There, at one mean-value k-point, away from Γ, VASP relaxed 28 defect structures with PBEsol, and then, with r²SCAN+rVV10, the best at each charge that the defect held. A relaxation stops, often at its first step in the second functional, once it is predicted to gain under 4 meV more in the first or 8 meV in the second, and that gain is counted. One that runs out of steps may have up to 50 meV left. The size correction (after Kumagai and Oba) uses a static permittivity of 10.0 to 11.1 by axis, from our DFT code's perturbation theory with r²SCAN. That functional gives this crystal a direct gap of only 0.22 eV, so the permittivity is a rough one, from a coarse k-mesh that avoids the points of high symmetry.", "Aligned by the mean electrostatic potential, HSE06's valence-band top lies 0.35 eV below r²SCAN+rVV10's, and its conduction-band bottom 0.23 eV above r²SCAN+rVV10's, whose gap is 0.16 eV with the supercell's settings. Unless it is said below, a deep level stays put while those edges move, so its depth changes by that edge's shift.", "The level (0/−1) isn't given: a further hole may well be held like the one before it, but this method can't show how deeply. It isn't known whether the defect can turn positive.", "At a charge of −2, its 4 nearest Se (at first 2.61 to 2.68 Å away) move about 0.3 Å inwards. At a charge of −1, with one unpaired electron and 50% of the atoms' spin on three Se and two Ag, its 4 nearest Se (at first 2.61 to 2.68 Å away) move about 0.3 Å inwards.", "At a charge of 0 it or the atoms near it can rearrange, but the best such structure that was found misses being stable by 0.60 eV where it comes nearest: its 4 nearest Se (at first 2.61 to 2.68 Å away) move by 0.2 to 0.7 Å inwards, and two Se have formed a bond of 2.45 Å.", "These energies put the crystal 14 meV per atom above its competing phases of other formulas, which is within the functional's error, so it is taken as level with them, which narrows the chemical potentials' range or fixes them.", "The following capture's numbers are only for information, and aren't settled, since its level may in truth be shallow. At a charge of −2 the defect can capture a hole from the valence-band top, which frees 0.46 eV. The atoms then move, by 1.2 amu^½ Å in mass-weighted distance, and give 0.08 eV to phonons, so the emission peaks at 0.38 eV. Of that relaxation, 0.06 eV is the correction for the cell's size, mostly for the ions' polarisation beyond it. The motion and its forces are only those within the cell. They relax too little within the cell for the phonons' energy to be told from noise, but by a classical estimate the band is 0.16 eV wide at half its height at 300 K. As it came, that energy is 17 meV, for a Huang–Rhys factor of 4.8, which is only for information. The two states' parabolas cross 0.43 eV up, which is the classical barrier to capture without light. Any error in HSE06's gap passes into these energies.", "At a charge of +1 at least one starting structure didn't settle, or rearranged the whole cell, and is left out. At a charge of 0 or above, the vacancy's holes can bond the anions around it in many ways. So further starting structures brought those anions together, or moved one towards the empty site. The most promising new structures, if any, were also relaxed in r²SCAN+rVV10, and count where it finds them clearly lower. A still lower one isn't ruled out. That near the conduction-band bottom, and at so high a charge, (−1/−2) may not lie in the gap at all, given the error of the correction for the cell's size.", "These further numbers aren't settled. By r²SCAN+rVV10's own states, at +2, 0, −1 and −2, (0/−1) lies 0.56 eV inside the valence band. At a charge of −1 the search for a trapped hole found one that is bound by 0.47 eV, but only 19% of it lies on its leading atom. The distortion that traps the hole costs 0.10 eV, so that its light would peak at 0.17 eV.", "These numbers aren't settled, and are only for information. With the Fermi level at the valence-band top, the formation energy came out at 1.53 eV or less at a charge of 0. A bound isn't a run's energy, but that of the next charge with a weakly bound carrier added.", "With the Fermi level at the valence-band top, the formation energy is 2.46 eV at a charge of +2. By these runs that charge is never stable, and in a larger cell the defect may not keep it.", "The depth of the level (−1/−2) is nearly all the valence-band top's move to HSE06's and the size correction, so it may in truth be shallow."]}, "run_times": {"this_property": ["Our DFT code, r²SCAN single point, 2 runs (6 atoms): 9 s (60 k-points) and 12 s (243 k-points) on 4 vCPUs.", "Our DFT code, r²SCAN single point with band energies, 4 runs (6 atoms, 135 k-points): from 10 s (bands at 5 k-points) to 32 s (bands at 205 k-points) on 4 vCPUs, summing to 80 s.", "Our DFT code, HSE06 single point with band energies, 2 runs (6 atoms, 135 k-points): 2.5 min (bands at 1 k-point) and 3.6 min (bands at 5 k-points) on 16 vCPUs (AMD EPYC).", "Our DFT code, HSE06 single point (6 atoms, 135 k-points): 2.6 min on 16 vCPUs (AMD EPYC).", "Our DFT code, r²SCAN DFPT permittivity and Born charges with their ground state (6 atoms, 48 k-points): 3.6 min on 4 vCPUs (AMD EPYC).", "Our DFT code, r²SCAN DFPT Γ-point phonons with their ground state (6 atoms, 48 k-points): 4.3 min on 16 vCPUs (AMD EPYC).", "pydefect, finite-size charge corrections, 30 runs: 2 to 3 s each on 4 vCPUs, summing to 65 s.", "Its runs, timed or not, include those on the perfect crystal, and any on an element, but not those behind its hull of competing phases."]}}